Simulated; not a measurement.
{"formula": "C11H13N3O8", "space_group": "P-1", "property": "orbital make-up of the electronic states", "method": {"name": "r²SCAN+rVV10, with Löwdin's projections of the states", "program": "our DFT code", "known_error": "In our tests on 61 crystals, our DFT code and VASP agreed within 0.05 eV on a centre and 1 point on a share nine times in ten, but another choice of orbitals often changes a share by 10 to 60% of itself, and typically moves a centre by 0.1 eV, or by 0.3 for an early metal's d and 0.7 for a metal's p."}, "notes": ["Our DFT code projects the states on free atoms' orbitals, made orthogonal by Löwdin's method, and our own script averages over energy, so counts and shares are approximate.", "A shell's centre is the mean energy of the middle 80% of its filled states, over all its element's atoms, and its marks are the means around their 10% and 90% points. Its count includes its share of the bonds, so a formally empty shell has one too.", "Energies are from the valence-band top, and states are counted down to −12 eV. A shell may have gaps between its marks, so its centre is a mean and needn't be a level. Weight in a distant band can pull a mark far out, and the centre too.", "The shares of the highest filled and the lowest empty state are means over any states that are degenerate with them. Those within 0.3 eV can differ, since a flatter band nearby can outweigh that state.", "The rest of the states lies in shells that aren't named, such as most elements' outer s, or in no orbital, as between the atoms.", "The remaining notes are on the crystal's structure and ground state.", "In a crystal of molecules, the gap in r²SCAN+rVV10 was typically 35 to 45% narrower than by G₀W₀ in our tests."], "caution": "Some of these results are doubtful; see the notes after them.", "values": {"filled_shells": {"C 2p": {"electrons_per_atom": 2.4, "centre_eV": -5.38, "lower_mark_eV": -9.4, "upper_mark_eV": -1.6}, "H 1s": {"electrons_per_atom": 0.6, "centre_eV": -6.16, "lower_mark_eV": -10.0, "upper_mark_eV": -2.9}, "O 2p": {"electrons_per_atom": 4.7, "centre_eV": -3.7, "lower_mark_eV": -8.1, "upper_mark_eV": -0.8}, "N 2p": {"electrons_per_atom": 3.6, "centre_eV": -4.44, "lower_mark_eV": -9.2, "upper_mark_eV": -0.8}}, "shares_within_0.3_eV_of_the_valence_band_top_percent": {"O 2p": 64, "C 2p": 18, "N 2p": 9, "H 1s": 3, "the rest": 6}, "shares_within_0.3_eV_of_the_conduction_band_bottom_percent": {"N 2p": 46, "C 2p": 44, "O 2p": 6, "the rest": 4}, "shares_of_the_highest_filled_state_percent": {"O 2p": 67, "C 2p": 20, "N 2p": 6, "H 1s": 2, "the rest": 5}, "shares_of_the_lowest_empty_state_percent": {"C 2p": 52, "N 2p": 37, "O 2p": 7, "the rest": 4}}, "structure": {"cell": {"a": 5.298, "b": 11.727, "c": 11.517, "alpha": 118.21, "beta": 90.69, "gamma": 95.11}, "sites": [["C", "2i", -0.0023, 0.3476, 0.2473], ["C", "2i", 0.0049, 0.2022, 0.1986], ["C", "2i", 0.0822, 0.6273, 0.8665], ["C", "2i", 0.2246, 0.8838, 0.8834], ["C", "2i", 0.2664, 0.4131, 0.3023], ["C", "2i", 0.2862, 0.5583, 0.3754], ["C", "2i", 0.3282, 0.2786, 0.7559], ["C", "2i", 0.319, 0.8682, 0.2374], ["C", "2i", 0.3994, 0.9331, 0.6049], ["C", "2i", 0.4533, 0.0773, 0.6872], ["C", "2i", 0.4426, 0.6658, 0.1691], ["H", "2i", 0.039, 0.6878, 0.0479], ["H", "2i", 0.0352, 0.1863, 0.2836], ["H", "2i", 0.0361, 0.952, 0.5657], ["H", "2i", 0.1226, 0.7916, 0.4865], ["H", "2i", 0.1679, 0.1691, 0.1385], ["H", "2i", 0.2093, 0.5226, 0.6339], ["H", "2i", 0.1881, 0.3395, 0.7537], ["H", "2i", 0.1784, 0.928, 0.2329], ["H", "2i", 0.3355, 0.3798, 0.3696], ["H", "2i", 0.3881, 0.0569, 0.9565], ["H", "2i", 0.3999, 0.3851, 0.224], ["H", "2i", 0.4013, 0.5612, 0.1105], ["H", "2i", 0.4811, 0.2909, 0.5076], ["O", "2i", 0.0614, 0.3191, 0.0315], ["O", "2i", 0.114, 0.6218, 0.3765], ["O", "2i", 0.1782, 0.6103, 0.6542], ["O", "2i", 0.2384, 1.0016, 0.8947], ["O", "2i", 0.2544, 0.5643, 0.8627], ["O", "2i", 0.3801, 0.8505, 0.9382], ["O", "2i", 0.4292, 0.138, 0.4091], ["O", "2i", 0.488, 0.3889, 0.5635], ["N", "2i", 0.1665, 0.8892, 0.5489], ["N", "2i", 0.276, 0.1504, 0.6848], ["N", "2i", 0.2684, 0.7395, 0.1659]], "relaxed_in": "r²SCAN+rVV10", "starting_structure": "a measured one from the Crystallography Open Database"}, "ground_state": {"method": "r²SCAN+rVV10", "program": "our DFT code", "energy_above_hull_meV_per_atom": 190, "magnetic_order": "none"}, "notes_on_the_results": {"notes": ["What a shell has below the lowest energy that is counted, as in the 2s bands of N, O and F, is left out, so its count can be short. That limit may run through a band here, so the marks and centres of H 1s may depend on it.", "The remaining notes are on the crystal's structure and ground state.", "Its volume ends 7% smaller than in the measured structure from which it began. The calculation leaves out thermal and zero-point expansion."]}, "run_times": {"this_property": ["Our DFT code, r²SCAN+rVV10 single point with density of states (70 atoms, 45 k-points, 396-point k-mesh for the density of states): 3.4 min on 16 vCPUs (Intel Xeon)."]}}